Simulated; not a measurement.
{"formula": "Ce2SiS5", "space_group": "P2_1/c", "property": "relaxed structure and formation energy", "method": {"name": "r²SCAN", "program": "dft", "known_error": "On compounds other than oxides and halides in our tests, it missed measured formation enthalpies by 0.06 eV per atom and volumes by 1.6% on average."}, "notes": ["A learned potential took the relaxation's first steps, and DFT finished it. No distortion of lower symmetry was looked for, except any that an order of spins or orbitals brings, so the crystal may be unstable against one.", "The hull is built from a list of measured and predicted phases of these elements, in the same method. Most of those were relaxed by a learned potential and then loosely by DFT, which in a few left the potential's cell as it was.", "A label such as Ce1 counts that element's sites, in the structure's order.", "The formation energy is relative to fcc Ce, diamond Si and orthorhombic S₈.", "r²SCAN leaves the 4f electron of trivalent Ce at the Fermi level, which can make an insulator a metal. A partly filled 4f shell has several states in r²SCAN, and a calculation can end in one that is up to 0.1 eV per atom above the lowest.", "Beside the open 4f shell of trivalent Ce, Eu or Yb, the gap in r²SCAN usually opens at the 4f levels, and was 4 to 8 times too narrow in our tests on five oxides.", "r²SCAN can choose the wrong magnetic order, or give one to a crystal that really has none.", "The moment on Ce is the spin alone, without the orbital moment, which opposes the spin and is usually larger."], "caution": "Some of these results are doubtful; see the notes after them.", "values": {"formation_energy_eV_per_atom": -1.84, "energy_above_hull_meV_per_atom": 0, "cohesive_energy_eV_per_atom": 5.26, "band_gap_eV": 0.49, "gap_is_direct": false, "least_direct_gap_eV": 0.53, "density_g_per_cm3": 4.23, "volume_Å3_per_atom": 23.01, "magnetic_order": "ferrimagnetic", "kind_of_order_is_decided_in_this_method": false, "net_moment_μB_per_formula_unit": 0.5, "dimensions_of_bonding": 3, "is_polar": false, "nearest_neighbours_Å": {"Si–S": 2.11, "Ce–S": 2.82}, "neighbours": {"Ce1": "9 S at 2.89 to 3.33 Å", "Ce2": "8 S at 2.82 to 3.13 Å", "Si": "4 S (2 at 2.11, 1 at 2.12 and 1 at 2.14 Å) [SiS₄ tetrahedron, angles 103 to 121°]", "S1": "1 Si at 2.14 Å and 4 Ce at 3.01 to 3.27 Å", "S2": "4 Ce (2 at 2.82, 1 at 2.89 and 1 at 2.97 Å)", "S3 and S4": "1 Si at 2.11 to 2.12 Å and 3 Ce at 2.91 to 3.15 Å", "S5": "1 Si at 2.11 Å and 3 Ce (1 at 3.09, 1 at 3.13 and 1 at 3.33 Å)"}, "shortest_distances_of_other_pairs_Å": {"Ce–Si": 3.72}, "lowest_mixture_of_other_formulas": [{"formula": "Ce4Si3S12", "space_group": "P2_1/c", "share_of_atoms": 0.792, "formation_energy_eV_per_atom": -1.685, "structure_is_by_analogy": true}, {"formula": "Ce2S3", "space_group": "Pnma", "share_of_atoms": 0.208, "formation_energy_eV_per_atom": -2.422, "structure_is_from": "the Materials Project"}], "energy_above_that_mixture_meV_per_atom": -1}, "measured": ["Measured at an unlisted temperature: a = 7.548 Å, b = 12.558 Å, c = 7.829 Å and β = 101.55° (Gauthier et al., Chemistry of Materials 15, 828, 2003; COD 4002574). The relaxed volume is 1.3% larger. In the measured cell, the relaxed fractional coordinates put every atom within 0.09 Å of its measured place.", "Measured: band gap 2.34 eV (monoclinic).", "Measured: density 4.28 g/cm³ (monoclinic, X-ray density).", "Measured: volume 22.72 Å³/atom (diffraction)."], "structure": {"cell": {"a": 7.574, "b": 12.602, "c": 7.874, "beta": 101.55}, "sites": [["Ce", "4e", 0.1657, 0.166, 0.1331], ["Ce", "4e", 0.2389, 0.5942, 0.0449], ["Si", "4e", 0.3295, 0.6166, 0.5966], ["S", "4e", 0.128, 0.7026, 0.6961], ["S", "4e", 0.1372, 0.1204, 0.497], ["S", "4e", 0.1745, 0.5304, 0.3871], ["S", "4e", 0.4205, 0.4979, 0.7816], ["S", "4e", 0.474, 0.2264, 0.9464]], "relaxed_in": "r²SCAN", "before_relaxation": {"source": "a measured one from the Crystallography Open Database", "space_group": "P2_1/c", "cell": {"a": 7.548, "b": 12.558, "c": 7.829, "beta": 101.55}, "sites": [["Ce", "4e", 0.1644, 0.166, 0.1341], ["Ce", "4e", 0.2387, 0.595, 0.0463], ["Si", "4e", 0.322, 0.614, 0.596], ["S", "4e", 0.125, 0.7053, 0.691], ["S", "4e", 0.135, 0.122, 0.499], ["S", "4e", 0.168, 0.531, 0.384], ["S", "4e", 0.415, 0.503, 0.775], ["S", "4e", 0.478, 0.2281, 0.951]]}}, "notes_on_the_results": {"notes": ["The lowest orders that were compared lie within 1 meV per magnetic atom of each other, so in this method the crystal would order only below about 10 K, if at all, unless other pairs of spins couple more strongly.", "Through its 9 S, Ce1 shares faces with 4 Ce, edges with 3 Ce and 2 Si, and corners with 4 Ce and 3 Si. Through its 8 S, Ce2 shares faces with 2 Ce, edges with 4 Ce and 2 Si, and corners with 6 Ce and 2 Si. Through its 4 S, Si shares edges with 4 Ce, and corners with 5 Ce.", "The Ce₄Si₃S₁₂ in the mixture lies 13 meV per atom below a measured form, which is in space group R3c (COD 4002575).", "Learned potentials relaxed some other structures of this formula and put them higher, and DFT didn't calculate them, so one may still be lower. Of those with another symmetry than this one, the nearest is in space group Pbam, and is estimated to lie about 145 meV per atom higher.", "The relaxed crystal is itself among the listed phases, one from the Materials Project, and the Materials Project or the COD lists a sample in its space group.", "The magnetic order is undecided, since the lowest states are too close to rank with confidence.", "The band gap runs from the top of the valence bands at the zone-boundary point k = (0, 0, 0.5) in the majority spin to the bottom of the conduction bands at the zone-boundary point k = (0.5, 0, 0) in the other. The least direct gap within one spin lies at the zone-boundary point k = (0, 0.5, 0.5). Here k is in the reciprocal axes of the conventional cell."]}, "run_times": {"relaxation_and_ground_state": ["The learned potential PET-MAD, first guess at the structure, which DFT may not use (32 atoms): 14 s on 4 vCPUs (AMD EPYC).", "r²SCAN single point, 57 runs: from 72 s (32 atoms, 36 k-points, light settings) to 49 min (32 atoms, 36 k-points, spin-polarised, light settings) on 16 vCPUs (AMD EPYC), summing to 23 h.", "r²SCAN single point, 2 runs (spin-polarised): 54 min (32 atoms, 72 k-points) and 98 min (64 atoms, 36 k-points) on 32 vCPUs.", "r²SCAN relaxation, with its SCF unconverged (32 atoms, 36 k-points, spin-polarised): 4.8 min on 16 vCPUs (AMD EPYC).", "r²SCAN relaxation (32 atoms, 36 k-points, spin-polarised, 9 steps): 27 min on 32 vCPUs (AMD EPYC).", "r²SCAN single point, with its SCF unconverged, 6 runs (spin-polarised): from 5.8 min to 63 min (both of those: 32 atoms, 36 k-points, light settings) on 16 vCPUs (AMD EPYC), summing to 2.6 h.", "r²SCAN single point, stopped by an error (32 atoms, 36 k-points, spin-polarised, light settings): 18 min on 16 vCPUs (AMD EPYC).", "r²SCAN single point with band energies, with its SCF unconverged, 6 runs (32 atoms, 72 k-points, spin-polarised): from 16 min to 32 min (both of those: bands at 123 k-points) on 16 vCPUs (AMD EPYC), summing to 2.7 h.", "r²SCAN single point with band energies, 3 runs (32 atoms, 72 k-points, spin-polarised): from 48 min to 59 min (both of those: bands at 123 k-points) on 32 vCPUs (AMD EPYC), summing to 2.7 h.", "Together these used 645 vCPU-hours."]}}